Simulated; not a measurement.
{"formula": "Y4AuN3", "space_group": "P6_3/mmc", "property": "relaxed structure and formation energy", "method": {"name": "r²SCAN", "program": "dft", "known_error": "On compounds other than oxides and halides in our tests, it missed measured formation enthalpies by 0.06 eV per atom and volumes by 1.6% on average. Its competing phases and elements may have used any of our builds. Put on one zero, their energies agreed within 0.13 meV per atom in nine of ten, but about one magnetic run in fifty ended in another state."}, "notes": ["A learned potential took the relaxation's first steps, and DFT finished it. No distortion of lower symmetry was looked for, except any that an order of spins or orbitals brings, so the crystal may be unstable against one.", "The values with spin–orbit coupling rest on a further run, with no atom moved and the spins started along c. All the others leave it out.", "The hull is built from a list of measured and predicted phases of these elements, in the same method. Most of those were relaxed by a learned potential and then loosely by DFT, which in a few left the potential's cell as it was.", "In our tests the cohesive energies of 22 transition metals missed by 0.4 eV per atom on average, and a compound carries its elements' errors in proportion.", "The states at the Fermi level are averaged over about 0.1 eV.", "A label such as Y1 counts that element's sites, in the structure's order.", "The formation energy is relative to hcp Y (ferromagnetic in r²SCAN, unlike the real metal; the moments lower that metal by about 40 meV per Y atom), fcc Au and N₂ molecules.", "Our list of phases has no other structure of this formula, so none was compared.", "r²SCAN can give a metal moments that are too large, or that the real one lacks, and can choose the wrong order."], "caution": "Some of these results are doubtful; see the notes after them.", "structure": {"cell": {"a": 3.503, "c": 25.582}, "sites": [["Y", "4e", 0, 0, 0.1621], ["Y", "4f", "1/3", "2/3", 0.0538], ["Au", "2c", "1/3", "2/3", 0.25], ["N", "2a", 0, 0, 0], ["N", "4f", "1/3", "2/3", 0.6117]], "relaxed_in": "r²SCAN", "before_relaxation": {"source": "a calculated one from the Open Quantum Materials Database", "space_group": "P6_3/mmc", "cell": {"a": 3.495, "c": 25.727}, "sites": [["Y", "4e", 0, 0, 0.1614], ["Y", "4f", "1/3", "2/3", 0.0535], ["Au", "2c", "1/3", "2/3", 0.25], ["N", "2a", 0, 0, 0], ["N", "4f", "1/3", "2/3", 0.6116]]}}, "values": {"formation_energy_eV_per_atom": -1.602, "energy_above_hull_meV_per_atom": 107, "cohesive_energy_eV_per_atom": 5.89, "band_gap_eV": 0.0, "states_at_fermi_level_per_eV_per_atom": 0.24, "unenhanced_sommerfeld_coefficient_mJ_per_K2_per_mol_of_atoms": 0.57, "density_g_per_cm3": 7.27, "volume_Å3_per_atom": 16.99, "magnetic_order": "ferromagnetic", "kind_of_order_is_decided_in_this_method": false, "net_moment_μB_per_formula_unit": 1.14, "formation_energy_with_spin_orbit_eV_per_atom": -1.604, "band_gap_with_spin_orbit_eV": 0.0, "states_at_fermi_level_with_spin_orbit_per_eV_per_atom": 0.25, "dimensions_of_bonding": 3, "is_polar": false, "nearest_neighbours_Å": {"Y–N": 2.4, "Y–Au": 3.02}, "neighbours": {"Y1": "3 N at 2.40 Å, 3 Au at 3.02 Å and 9 Y (3 at 3.43 and 6 at 3.50 Å)", "Y2": "6 N (3 at 2.45 and 3 at 2.51 Å) and 12 Y (3 at 3.42, 3 at 3.43 and 6 at 3.50 Å) [YN₆ octahedron]", "Au": "6 Y at 3.02 Å and 6 Au at 3.50 Å", "N1": "6 Y at 2.45 Å", "N2": "6 Y (3 at 2.40 and 3 at 2.51 Å)"}, "lowest_mixture_of_other_formulas": [{"formula": "YN", "space_group": "Fm-3m", "share_of_atoms": 0.75, "formation_energy_eV_per_atom": -1.959, "structure_is_from": "the Materials Project"}, {"formula": "YAu", "space_group": "Cmcm", "share_of_atoms": 0.25, "formation_energy_eV_per_atom": -0.957, "structure_is_from": "the Materials Project"}], "energy_above_that_mixture_meV_per_atom": 107}, "notes_on_the_results": {"notes": ["Through its 3 N, Y1 shares edges with 3 Y, and corners with 9 Y (Y–N–Y 94 to 176°). Through its 6 N, Y2 shares edges with 12 Y, and corners with 6 Y (Y–N–Y 176 to 180°). That count leaves out Au.", "The magnetic order is undecided, since a rougher run with opposed spins, which are slight within the atomic spheres, ended near or below parallel spins and wasn't followed up.", "Its electrons could fill whole bands, but these overlap the next by at least 1.28 eV."]}, "run_times": {"relaxation_and_ground_state": ["The learned potential PET-MAD, first guess at the structure, which DFT may not use (16 atoms): 14 s on 4 vCPUs (AMD EPYC).", "r²SCAN single point, 3 runs (16 atoms): from 10 s (49 k-points, spin-polarised) to 29 s (392 k-points) on 4 vCPUs, summing to 61 s.", "r²SCAN single point, 8 runs (spin-polarised): from 8 s (16 atoms, 242 k-points, light settings) to 64 s (32 atoms, 144 k-points, light settings) on 16 vCPUs, summing to 3.0 min.", "r²SCAN relaxation, 2 runs (16 atoms, 242 k-points, 5 steps): 11 s and 14 s (spin-polarised) on 16 vCPUs (AMD EPYC).", "r²SCAN single point with band energies (16 atoms, 392 k-points, bands at 104 k-points, spin-polarised): 33 s on 16 vCPUs (AMD EPYC).", "r²SCAN single point with density of states (16 atoms, 128 k-points, 1,024-point k-mesh for the density of states, spin-polarised): 12 s on 16 vCPUs (AMD EPYC).", "r²SCAN+SOC single point with density of states (16 atoms, 128 k-points, 1,024-point k-mesh for the density of states): 46 s on 16 vCPUs (AMD EPYC).", "Together these used 83 vCPU-minutes."]}}